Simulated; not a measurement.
{"formula": "Cs2YbCl4", "space_group": "I4/mmm", "property": "phonon spectrum", "method": {"name": "harmonic phonons by finite displacements in r²SCAN+rVV10", "program": "The DFT code for the forces and phonopy 4.13 for the interpolation, with our own scripts for the force constants and sums", "known_error": "In our tests of r²SCAN on insulators without moments, the highest optical frequency at Γ, without any longitudinal shift, was typically 1.3% from the measured one (91 crystals) and the entropy at 298 K 1.2% (62), with nine in ten within about 6 and 4%, but one soft polar mode was 30% too low."}, "notes": ["The force constants are from frozen waves at 4 distinct wavevectors, on a superlattice that is at least 10 Å across.", "The LO–TO splitting is from Born charges and ε∞ found by perturbation theory with r²SCAN.", "The optical frequencies at Γ are without the shift of the longitudinal modes.", "The sums over the modes are given whether or not the crystal survives to each temperature, and leave out anharmonicity and thermal expansion.", "An instability between the calculated wavevectors could be missed, as could a weak one to a uniform strain.", "The Debye temperature is that of a Debye spectrum with the same mean frequency, and can lie far from the usual one, which rests on the sound waves.", "The dispersion's lines are in the reciprocal axes of the conventional cell, and run from Γ up to the wave that doubles the primitive cell. A point with * is interpolated, which is least sure for the lowest branches, and can make a real mode imaginary. At ζ = 0 the longitudinal modes have their shift for that direction.", "Wavevectors q are in the reciprocal axes of the conventional cell.", "The values leave out spin–orbit coupling.", "The remaining notes are on the crystal's structure and ground state.", "r²SCAN binds trivalent Yb too weakly, by about 0.6 eV for each Yb atom beyond its usual error, and divalent YbCl₂ by 0.4, in our tests against measurement.", "r²SCAN puts ytterbium's filled 4f states too high, so the real gap may be much wider than r²SCAN's.", "The ground state's two gaps alone don't show whether spin–orbit coupling has inverted the bands.", "With spin–orbit coupling a gap in r²SCAN+rVV10 is usually too narrow, unless the bands are inverted, so it needn't be nearer the real one than the gap without."], "values": {"has_imaginary_modes": false, "highest_frequency_cm-1": 288, "optical_frequencies_at_gamma_cm-1": [42, 42, 49, 49, 72, 72, 73, 76, 76, 76, 92, 97, 97, 110, 194, 203, 263, 263], "highest_longitudinal_frequency_at_gamma_cm-1": 278, "frequencies_at_zone_boundary_cm-1": {"q = (0, 0, 1)": [13, 13, 39, 39, 50, 50, 54, 58, 66, 74, 74, 74, 74, 92, 97, 97, 130, 210, 216, 263, 263], "q = (1/2, 1/2, 0)": [33, 35, 44, 48, 48, 52, 58, 60, 62, 72, 74, 79, 116, 117, 120, 120, 136, 192, 194, 255, 288], "q = (1/2, 0, 1/2)": [36, 37, 39, 41, 44, 52, 59, 64, 76, 76, 77, 82, 98, 104, 105, 125, 128, 196, 197, 263, 278]}, "dispersion_cm-1": {"(ζ, 0, 0)": {"ζ = 0": [0, 0, 0, 42, 42, 49, 54, 72, 73, 76, 76, 76, 79, 92, 97, 110, 128, 194, 203, 263, 278], "ζ = 1/4*": [19, 22, 41, 43, 45, 46, 62, 66, 74, 77, 77, 78, 90, 98, 101, 116, 127, 194, 200, 263, 278], "ζ = 1/2*": [37, 37, 40, 41, 43, 54, 57, 64, 75, 76, 77, 82, 99, 104, 105, 125, 128, 196, 197, 263, 278], "ζ = 3/4*": [25, 37, 40, 43, 47, 54, 60, 64, 66, 71, 75, 76, 90, 99, 101, 110, 128, 201, 202, 263, 275], "ζ = 1": [13, 13, 39, 39, 50, 50, 54, 58, 66, 74, 74, 74, 74, 92, 97, 97, 130, 210, 216, 263, 263]}, "(ζ, ζ, 0)": {"ζ = 0": [0, 0, 0, 42, 42, 49, 54, 72, 73, 76, 76, 76, 79, 92, 97, 110, 128, 194, 203, 263, 278], "ζ = 1/8*": [12, 25, 31, 43, 43, 55, 59, 69, 72, 72, 76, 77, 84, 94, 99, 113, 129, 194, 201, 262, 280], "ζ = 1/4*": [23, 38, 43, 45, 46, 62, 63, 64, 66, 77, 78, 81, 95, 97, 109, 115, 131, 194, 197, 259, 283], "ζ = 3/8*": [31, 39, 43, 48, 48, 55, 61, 62, 66, 72, 75, 80, 113, 113, 115, 116, 135, 193, 194, 256, 286], "ζ = 1/2": [33, 35, 44, 48, 48, 52, 58, 60, 62, 72, 74, 79, 116, 117, 120, 120, 136, 192, 194, 255, 288]}, "(0, 0, ζ)": {"ζ = 0": [0, 0, 0, 42, 42, 49, 49, 72, 72, 73, 76, 76, 79, 92, 97, 97, 128, 203, 224, 263, 263], "ζ = 1/4*": [5, 5, 16, 41, 41, 49, 49, 70, 72, 72, 76, 76, 79, 92, 97, 97, 128, 204, 223, 263, 263], "ζ = 1/2*": [9, 9, 32, 40, 40, 49, 49, 64, 72, 72, 75, 75, 77, 92, 97, 97, 129, 206, 221, 263, 263], "ζ = 3/4*": [12, 12, 39, 39, 46, 50, 50, 60, 72, 73, 73, 75, 75, 92, 97, 97, 130, 208, 218, 263, 263], "ζ = 1": [13, 13, 39, 39, 50, 50, 54, 58, 66, 74, 74, 74, 74, 92, 97, 97, 130, 210, 216, 263, 263]}}, "density_of_states": {"bin_width_cm-1": 20, "percent_of_modes": [1, 10, 20, 23, 9, 11, 7, 0, 0, 8, 2, 0, 2, 5, 3]}, "mean_frequency_cm-1": 103, "mean_frequency_by_element_cm-1": {"Cs": 51, "Yb": 92, "Cl": 132}, "debye_temperature_of_the_mean_frequency_K": 197, "widest_gap_cm-1": 56, "branch_groups": [{"branches": 17, "range_cm-1": [0, 136], "kinetic_energy_percent": {"Cl": 49, "Cs": 35, "Yb": 16}}, {"branches": 2, "range_cm-1": [192, 224], "kinetic_energy_percent": {"Cl": 92}}, {"branches": 2, "range_cm-1": [255, 288], "kinetic_energy_percent": {"Cl": 94}}], "zero_point_energy_meV_per_atom": 19.1, "vibrational_free_energy_meV_per_atom": {"50 K": 17, "100 K": 8, "200 K": -25, "298 K": -69, "600 K": -249, "1000 K": -547}, "vibrational_entropy_J_per_K_mol_atoms": {"50 K": 10.9, "100 K": 23.1, "200 K": 38.4, "298 K": 47.9, "600 K": 65.1, "1000 K": 77.8}, "isochoric_heat_capacity_J_per_K_mol_atoms": {"50 K": 14.5, "100 K": 20.3, "200 K": 23.4, "298 K": 24.2, "600 K": 24.8, "1000 K": 24.9}, "isochoric_specific_heat_at_298_K_J_per_g_K": 0.292, "mean_on_site_force_constant_N_per_m": {"Cs": 23, "Yb": 114, "Cl": 48}, "rms_displacement_along_one_axis_at_298_K_Å": {"Cs": 0.173, "Yb": 0.118, "Cl": 0.181}, "rms_displacement_along_one_axis_at_0_K_Å": {"Cs": 0.053, "Yb": 0.038, "Cl": 0.071}, "rms_displacement_by_axis_at_298_K_Å": {"Cs": {"c": 0.144, "perpendicular to c": 0.185}, "Yb": {"c": 0.137, "perpendicular to c": 0.108}, "Cl": {"c": 0.171, "perpendicular to c": 0.186}}}, "structure": {"cell": {"a": 5.325, "c": 17.134}, "sites": [["Cs", "4e", 0, 0, 0.3571], ["Yb", "2a", 0, 0, 0], ["Cl", "4c", 0, 0.5, 0], ["Cl", "4e", 0, 0, 0.1585]], "relaxed_in": "r²SCAN+rVV10", "starting_structure": "a calculated one from the Materials Project"}, "ground_state": {"method": "r²SCAN+rVV10", "program": "dft", "energy_above_hull_meV_per_atom": 6, "magnetic_order": "none"}, "notes_on_the_results": {"notes": ["The zone's boundary is listed only where a wave doubles the cell. The softest mode there has 43% of its kinetic energy on Cs, 32% on Yb and 24% on Cl, and moves the atoms mostly perpendicular to c."]}, "run_times": {"this_property": ["r²SCAN+rVV10 single point (7 atoms, 256 k-points): 14 s on 4 vCPUs (AMD EPYC).", "r²SCAN+rVV10 single point, 24 runs: from 14 s (7 atoms, 256 k-points) to 35 s (14 atoms, 128 k-points) on 16 vCPUs (AMD EPYC), summing to 10 min.", "r²SCAN DFPT permittivity and Born charges with their ground state (7 atoms, 147 k-points, 256-point k-mesh for the field's response in a reduced basis, 576-point k-mesh for the sum of the electric susceptibility): 2.6 min on 16 vCPUs (AMD EPYC).", "phonopy, phonon spectrum and thermal properties from given force constants (7 atoms): 2 s on 4 vCPUs (AMD EPYC).", "phonopy, phonon density of states from given force constants (7 atoms): 2 s on 4 vCPUs (AMD EPYC).", "phonopy, phonon dispersion from given force constants (7 atoms): 1 s on 4 vCPUs (AMD EPYC).", "Together these used 3.5 vCPU-hours."]}}